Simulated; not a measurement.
{"formula": "Ba7In2P2", "space_group": "Cmmm", "property": "electric field gradients and quadrupole couplings", "method": {"name": "r²SCAN", "program": "dft", "known_error": "In our tests on 74 crystals, none a known magnet or with a U, 83 quadrupole couplings lay typically 10% from the measured ones, but small ones can be far off, and in four salts with nearly degenerate d orbitals Fe's Mössbauer splittings were mostly 1.6 to 3 times too large."}, "notes": ["The gradients are for atoms at rest. Vzz is the tensor's principal value of largest size. A coupling is the size of eQVzz/h, for the isotope's tabulated quadrupole moment Q (Stone, IAEA, INDC(NDS)-0833, 2021). A site's number counts its element's sites in the structure's order.", "Spin–orbit coupling is left out, which can move the gradients at and beside In. In our tests it moved some heavy elements' by next to nothing, and Bi's in Bi₂Se₃ by over half.", "The gradients are those of the magnetic state, whose order, uneven filling of the orbitals or slight distortion can give a site a gradient or an asymmetry that the structure's symmetry forbids. Where it makes a site's atoms differ, the largest is given. An NQR line leaves out the hyperfine field of that order, which would split it."], "caution": "Some of these results are doubtful; see the notes after them.", "structure": {"cell": {"a": 9.316, "b": 12.511, "c": 7.983}, "sites": [["Ba", "2a", 0, 0, 0], ["Ba", "4l", 0, 0.5, 0.2421], ["Ba", "8m", 0.25, 0.25, 0.2627], ["In", "4h", 0.1543, 0, 0.5], ["P", "4i", 0, 0.2863, 0]], "relaxed_in": "r²SCAN", "starting_structure": "a calculated one from the Alexandria database"}, "values": {"sites": {"Ba1": {"Vzz_1e21_V_per_m2": 5.81, "asymmetry": 0.43, "isotope": "137Ba", "quadrupole_coupling_size_MHz": 33.2, "highest_NQR_line_MHz": 17.1}, "Ba2": {"Vzz_1e21_V_per_m2": -1.83, "asymmetry": 0.37, "isotope": "137Ba", "quadrupole_coupling_size_MHz": 10.4, "highest_NQR_line_MHz": 5.34}, "Ba3": {"Vzz_1e21_V_per_m2": -6.72, "asymmetry": 0.86, "isotope": "137Ba", "quadrupole_coupling_size_MHz": 38.3, "highest_NQR_line_MHz": 21.4}, "In": {"Vzz_1e21_V_per_m2": 5.69, "asymmetry": 0.62, "Vzz_axis": "along b", "isotope": "115In", "quadrupole_coupling_size_MHz": 106, "highest_NQR_line_MHz": 17.1}, "P": {"Vzz_1e21_V_per_m2": 1.75, "asymmetry": 0.78}}}, "ground_state": {"method": "r²SCAN", "program": "dft", "energy_above_hull_meV_per_atom": 65, "magnetic_order": "ferromagnetic", "kind_of_order_is_decided_in_this_method": false}, "notes_on_the_results": {"notes": ["By Löwdin's projections, In's p orbital along the axis of Vzz holds 0.74 electrons, and the two across it 0.81 each on average. These counts move charge from anions to cations, so they compare only between sites with like neighbours, and to about 0.03 electron. In our tests an imbalance of under 0.2 electron followed the gradient poorly.", "At Ba1, Ba2, Ba3 and P, a coarser mesh of k-points may change the gradient by up to a quarter, or by 0.04 × 10²¹ V/m² where it is small.", "Where the asymmetry is near 1, Vzz's sign and axis say little.", "The remaining notes are on the crystal's structure and ground state.", "DFT often gives a metal weak moments that the real one lacks, so this one's may not be real."]}, "run_times": {"this_property": ["r²SCAN single point with electric field gradients, 2 runs (11 atoms, spin-polarised): 66 s (192 k-points) and 86 s (392 k-points) on 16 vCPUs.", "r²SCAN single point (11 atoms, 192 k-points, spin-polarised): 62 s on 16 vCPUs (AMD EPYC).", "Together these used 57 vCPU-minutes."]}}